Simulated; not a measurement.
{"formula": "Ag2CdBr2Cl2", "space_group": "Pmn2_1", "property": "effective masses", "method": {"name": "r²SCAN+rVV10 without spin–orbit coupling or phonons, as the bare bands' conductivity masses, averaged over each edge's carriers at 300 K", "program": "The DFT code and BoltzTraP2 26.3.1", "known_error": "In our tests against HSE06 with spin–orbit coupling, r²SCAN's mean masses were 8% off for the electrons of 12 semiconductors and 13% off for the holes of nine, which were mostly too light."}, "notes": ["A carrier's mass is the harmonic mean over directions.", "The distance to the next band is the least at one k-point, among the states within 0.1 eV of the edge.", "Coordinates of k are in the reciprocal axes of the conventional cell.", "The remaining notes are on the crystal's structure and ground state.", "r²SCAN+rVV10 puts Cu's and Ag's filled d levels too high, so such a compound's gap is typically 1 to 2 eV too narrow, and can close."], "caution": "The crystal's structure or ground state is in some doubt; see the notes after the results.", "structure": {"cell": {"a": 7.669, "b": 7.401, "c": 6.831}, "sites": [["Ag", "4b", 0.1987, 0.1833, 0], ["Cd", "2a", 0, 0.6847, 0.0256], ["Br", "2a", 0, 0.3846, 0.2287], ["Br", "2a", 0, 0.6522, 0.6505], ["Cl", "4b", 0.2625, 0.8573, 0.1349]], "relaxed_in": "r²SCAN+rVV10", "starting_structure": "a calculated one, made by putting other elements into a structure from the Materials Project or the Crystallography Open Database and relaxing it with the learned potential PET-OMat"}, "values": {"electron_mass_mₑ": 0.34, "electron_masses_by_direction_mₑ": {"along c": 0.27, "along b": 0.36, "along a": 0.43}, "electron_density_of_states_mass_mₑ": 0.34, "effective_density_of_conduction_states_at_300_K_per_cm3": 5e+18, "conduction_bottom_at": "Γ", "distance_to_the_next_conduction_band_eV": 1.73, "hole_mass_mₑ": 1.9, "hole_masses_by_direction_mₑ": {"along a": 0.78, "along c": 4.6, "along b": 19}, "hole_density_of_states_mass_mₑ": 3.3, "effective_density_of_valence_states_at_300_K_per_cm3": 1.5e+20, "valence_top_at": "zone-boundary point k = (0, 0.5, 0)", "distance_to_the_next_valence_band_eV": 0.03}, "ground_state": {"method": "r²SCAN+rVV10", "program": "dft", "energy_above_hull_meV_per_atom": 100, "magnetic_order": "none"}, "notes_on_the_results": {"notes": ["The remaining notes are on the crystal's structure and ground state.", "The crystal's relaxation moved far from the starting structure."]}, "run_times": {"this_property": ["r²SCAN+rVV10 single point with band energies, 6 runs (14 atoms, 36 k-points): from 12 s (bands at 35 k-points) to 68 s (bands at 176 k-points) on 16 vCPUs (Intel Xeon), summing to 4.1 min.", "BoltzTraP2, band interpolation and Boltzmann transport (14 atoms, 5 bands, 515 irreducible k-points): 10 s on 4 vCPUs (AMD EPYC).", "Together these used 66 vCPU-minutes."]}}